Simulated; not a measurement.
{"fragment": "Ir(CH2CHCH2)(CO)2", "formula": "IrC5H5O2", "face": "Ir(100)", "about": "Part of a network of reactions for the thermal atomic layer deposition of Ir on itself. The slab was cut from the crystal at rev-vdW-DF2's lattice (a = 3.859 Å), and is 7.7 Å thick, with its lowest 60% of atoms held. In rev-vdW-DF2 its surface energy is 22% above that of the lowest face that was tried, (111). In rev-vdW-DF2's tests of this slab with Cl, CO and an adatom, a finer k-mesh than the energies' moved an energy of adsorption by up to 0.009 eV (0.5%), a wider cell (where the site was the same) by 0.02 eV (0.9%), and more held layers by 0.06 eV (3.3%), where the percentages are of those energies' mean size. This face is as it was cut. A real clean Ir(100) takes on a denser, nearly hexagonal top layer, which many adsorbates undo, and which wasn't calculated.", "method": "Plane-wave PAW DFT. rev-vdW-DF2 made the structures and vibrations, from starts that learned potentials proposed, and r²SCAN+rVV10, optB88-vdW and RPBE are single points on those structures. optB88-vdW is close kin to rev-vdW-DF2, so their agreement shows little, and RPBE has no dispersion, so it binds large fragments too weakly. A star marks what is adsorbed. Each fragment is alone in its cell on a clean face, where a film that grows is crowded and rough. Energies are electronic, with no zero-point energy unless they say so. The slab is Ir80, with its lowest 48 atoms held, in a cell of 1.19 nm² by 25 Å, with a dipole correction. Its k-mesh is 2×2 shifted for structures and 3×3 shifted for energies, which are extrapolated from a Gaussian smearing of 0.2 eV. Each energy had a search for lower electronic states. rev-vdW-DF2's also tested for a magnet, and the other methods have spin only where it found one. Free molecules and solids were relaxed in rev-vdW-DF2 too, in cells and meshes of their own, and each method has one cutoff for them and the slab. Atoms count as bonded within 1.22 times the sum of their covalent radii plus 0.1 Å, and hollows of different stacking aren't told apart. Wavenumbers are with the slab held still, so by the reduced mass the stretch of a bond to one of its atoms is too low, by up to about half where that atom is much the lighter.", "search": "The learned potential PET-MAD relaxed 112 starts, which were made by docking it at random sites. It then tried 96 changes to the lowest. Another learned potential relaxed 144 more starts. DFT relaxed 5 of the proposed structures.", "known_errors": ["Against 9 binding energies of H, O and small molecules on Ru, Rh and Ir, derived from measurements, the mean absolute error was 0.33 eV (29% of the mean size) in rev-vdW-DF2, 0.49 (43%) in r²SCAN+rVV10, 0.33 (29%) in optB88-vdW and 0.29 (25%) in RPBE. In rev-vdW-DF2, all of them were too strong. RPBE's error is mostly that of NH₃ and two alkanes, which it binds too weakly or not at all. In rev-vdW-DF2, 7 differences between them of over 0.2 eV (0.61 on average) were 25% off, and 100% had the right sign. So rev-vdW-DF2 missed our pass mark (0.2 eV and 25%, with differences under 50% off and 85% right in sign). Trends between faces are barely tested. No measured case had a halogen, a precursor or a large ligand, or was on Mo or a compound.", "In all 26 whole reactions that were checked against tabulated enthalpies (of metal halides, carbonyls and RuO₄), all four methods put the way from the gaseous precursor to the film too far uphill, by a mean 1.6 to 1.9 eV a molecule (47% to 57% of the mean size). Their spread doesn't show this error, and how it's shared among the steps is unknown.", "A random 75 early fragments were searched again, about three times as hard and from another seed. In rev-vdW-DF2 that found a state over 0.1 eV lower (3% of a mean formation energy) in 6 of them, by at most 0.8 eV. The larger ones among them had had about 50 to 65 starts on PET-MAD, where later ones have 112."], "first_starts_that_became_something_else_on_PET-MAD": {"Ir(CH2CHCH2)(CO)* + CO*": 51, "Ir(CO)2* + CH2CHCH2*": 2, "Ir(CH2CHCH)(CO)2* + H*": 2, "Ir(CH2CCH2)(CO)2* + H*": 1, "others": 1}, "formation_energy_eV": {"reaction": "Ir(solid) + 5 CH4(g) + 2 H2O(g) → Ir(CH2CHCH2)(CO)2* + 9.5 H2(g)", "rev-vdW-DF2": 3.68, "r²SCAN+rVV10": 4.08, "optB88-vdW": 3.53, "RPBE": 5.5, "range": "1.97 eV, 47% of their mean size (0.55 eV without RPBE)", "signs": "agree"}, "in_rev-vdW-DF2": {"bonded": "Ir to 4 Ir; C to 1 Ir (×3)", "bonds_to_the_slab_Å": {"Ir1–Ir(s)": [2.69, 2.71, 2.74, 2.75], "C2–Ir(s)": [2.11], "C5–Ir(s)": [2.28], "C10–Ir(s)": [1.98]}, "own_bonds_Å": {"C2–C5": 1.49, "Ir1–C7": 2.1, "C5–C7": 1.48, "Ir1–C10": 2.08, "C10–O11": 1.18, "Ir1–C12": 1.86, "C12–O13": 1.16}, "bader_charge_e": -0.15, "bader_charges_e": {"Ir1": 0.36, "C2": -0.12, "C5": -0.07, "C7": -0.12, "C10": 0.81, "O11": -1.07, "C12": 0.95, "O13": -1.09}, "work_function_eV": {"clean": 5.81, "with_it": 5.49}, "d_band_centre_of_the_bonded_atoms_when_clean_eV": -2.02, "largest_move_of_a_slab_atom_Å": 0.17, "wavenumbers_cm-1": "41 57 60 81 87 109 119 129 195 214 309 321 384 394 408 463 492 502 511 584 647 689 877 918 971 1023 1048 1092 1155 1290 1377 1383 1804 1993 2931 2944 2975 2998 3014", "poses_and_their_eV_above_it_on_the_structures_mesh": [["Ir to 4 Ir; C to 1 Ir (×3)", 0.0], ["Ir to 4 Ir; C to 1 Ir (×3)", 0.12], ["Ir to 4 Ir; C to 2 Ir; H to 1 Ir; C to 1 Ir", 0.12], ["Ir to 4 Ir; C to 1 Ir (×2)", 0.16], ["Ir to 4 Ir; C to 1 Ir (×2)", 0.22]], "structure_Å": "Ir1 0.00 0.00 1.94; C2 1.54 -3.86 2.11; H3 0.69 -4.39 2.55; H4 2.49 -4.29 2.45; C5 1.48 -2.38 2.26; H6 2.43 -1.93 2.58; C7 0.30 -1.82 2.95; H8 0.51 -1.52 3.99; H9 -0.58 -2.48 2.92; C10 1.43 1.50 2.10; O11 1.89 2.02 3.06; C12 -1.21 0.61 3.22; O13 -1.98 0.99 3.99; Ir(s) -1.33 -1.45 0.02; Ir(s) -1.35 1.30 0.02; Ir(s) 1.43 -1.51 0.15; Ir(s) 1.49 1.36 0.13; Ir(s) 1.44 -4.17 0.03"}, "run_times": ["a search for a fragment's poses with the learned potential PET-MAD (93 atoms): 1,046 s on 16 vCPUs (AMD EPYC).", "relaxations with a learned potential, and not DFT (93 atoms): 41 s on one shared H100.", "rev-vdW-DF2 relaxation of a slab, 6 runs (80 to 93 atoms): 58 to 656 s each on 16 vCPUs (AMD EPYC, Intel Xeon).", "rev-vdW-DF2 single point on a slab, with a search for lower electronic states, 3 runs (80 to 93 atoms): 29 to 641 s each on 16 vCPUs (AMD EPYC).", "r²SCAN+rVV10 single point on a slab, with a search for lower electronic states, 2 runs (80 to 93 atoms): 193 to 360 s each on 16 vCPUs (AMD EPYC, Intel Xeon).", "optB88-vdW single point on a slab, with a search for lower electronic states, 2 runs (80 to 93 atoms): 49 to 68 s each on 16 vCPUs (AMD EPYC).", "RPBE single point on a slab, with a search for lower electronic states, 2 runs (80 to 93 atoms): 56 to 57 s each on 16 vCPUs (AMD EPYC).", "rev-vdW-DF2 force constants of an adsorbate by finite differences in the DFT code, 3 runs (93 atoms): 526 to 934 s each on 16 vCPUs (AMD EPYC)."]}